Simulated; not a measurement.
{"material": "Ni on 4H-SiC(0001)", "family": "contacts to silicon carbide", "design": {"semiconductor": "4H-SiC", "face": "(0001)", "contact": "Ni"}, "name": "Ni on 4H-SiC(0001)", "semiconductor": "4H-SiC", "semiconductor_face": "(0001)", "contact": "Ni", "contact_structure": "fcc", "contact_space_group": "Fm-3m", "spin": "collinear, started from parallel moments", "terminating_element": null, "segregated_element": null, "method": "Periodic cells of alternating semiconductor and contact, each with two interfaces and its own orientation of the contact, which takes the strain. The learned potential PET-MAD chose each cell's endings and arrangement. Our DFT code then relaxed all but the semiconductor's middle in r²SCAN (PAW, 480 eV). A barrier joins r²SCAN's Fermi level to the bulk's HSE06 band edges through the electrostatic potential in that middle, with spin–orbit coupling in the valence edge. It is the named face's, and the interface energy is the mean of that face's and the opposite one's. The interface energy is against the bulk semiconductor and the strained contact, whose strain energy is r²SCAN's, at the chemical potentials given, which are in the middle of any range that is left free, and against the pure element for any added atoms. What any stress in that crystal adds to their difference is taken out. The comparison with measurements doesn't test that strain energy. The interface energy with no reservoir has each cell at the potentials that favour it least, of those that the two crystals allow. A relaxation has settled once its forces are under 0.12 eV/Å and the next step promises under 0.03 eV, or once they are under 0.35 eV/Å and two steps have gained under 0.03 eV.", "check_against_measurements": {"summary": "This method failed its comparison with measurements on such contacts. Against 8 published barriers of cleanly laid or reacted contacts on bare 6H-SiC, it was 0.39 eV off (root mean square), and 0.18 eV too high on average. Seven more, on oxygen-covered 3C-SiC, were 0.71 eV too low. Over all 15, the difference between two contacts was 0.51 eV off, which is worse than the 0.41 eV of predicting none, and had the right sign in only 12 of 23 pairs that differ by 0.2 eV or more. Most compounds, and interface energies, are unchecked. The calculated gaps are 0.11 to 0.14 eV under the measured ones in Hara's thesis (Kyoto University). So these values are this method's, and aren't known to be a real contact's.", "properties": {}}, "notes": ["on this polar face the barrier is rough, as the potential's slope in the semiconductor's middle is followed in a straight line to the face", "every interface is clean and at 0 K; the search lets the outer 3 to 4 Å of each crystal mix, which for a reactive metal can take up most or all of the contact, as that may be only 11 Å thick", "the search is short and can miss the lowest arrangement, and the barriers have no image lowering or band bending", "the k-mesh is shifted to leave out the zone's centre, so states at a band's very edge aren't sampled; a negative barrier means that the Fermi level lies in the band, and its size is rough", "VASP supplied the band edges' small steps from the k-mesh to the true extrema, and the spin–orbit shift", "the search could add or remove outer atoms, so the element that meets the contact needn't be the one that usually ends this face"], "caution": "Some of these results are doubtful; see the notes after them.", "electron_barrier_eV": 1.66, "hole_barrier_eV": 1.47, "hse06_band_gap_eV": 3.14, "interface_energy_J_per_m2": 0.92, "interface_energy_with_no_reservoir_J_per_m2": 1.36, "values_are": "means over the cells", "cells_without_a_result": 0, "barrier_standard_error_eV": 0.16, "barrier_standard_error_is": "from the 0.27 eV by which such a contact's cells usually scatter", "chemical_potentials_against_the_elements_eV": {"Si": -0.36, "C": -0.36, "Ni": 0.0}, "cells": [{"contact_face": "(111)", "contact_strains_percent": [4.1, 4.1], "area_angstrom2": 73.7, "formula": "C72Ni89Si83", "electron_barrier_eV": 1.7, "hole_barrier_eV": 1.44, "interface_energy_J_per_m2": 0.75, "rough_electron_barrier_at_the_opposite_face_eV": 1.34, "k_mesh": [4, 4, 1], "largest_force_eV_per_angstrom": 0.078, "relaxation_settled": true, "thickest_mixed_layer_angstrom": 2.0, "contact_atoms": 89, "contact_atoms_over_3.6_angstrom_from_the_semiconductors": 47, "structure_from_the_learned_potential": {"lattice_angstrom": [[9.227, 0.0, 0.0], [-4.614, 7.991, 0.0], [3.105, -1.762, 35.567]], "species": ["Ni", "Ni", "Ni", "Ni", "Ni", "Ni", "Ni", "Ni", "Ni", "Ni", "Ni", "Ni", "Ni", "Si", "Ni", "Ni", "Ni", "Ni", "Ni", "Ni", "Ni", "Ni", "Ni", "Ni", "Ni", "Ni", "Si", "Si", "Si", "Si", "Si", "Si", "Ni", "Si", "Si", "C", "C", "C", "C", "C", "C", "C", "C", "C", "Si", "Si", "Si", "Si", "Si", "Si", "Si", "Si", "Si", "C", "C", "C", "C", "C", "C", "C", "C", "C", "Si", "Si", "Si", "Si", "Si", "Si", "Si", "Si", "Si", "C", "C", "C", "C", "C", "C", "C", "C", "C", "Si", "Si", "Si", "Si", "Si", "Si", "Si", "Si", "Si", "C", "C", "C", "C", "C", "C", "C", "C", "C", "Si", "Si", "Si", "Si", "Si", "Si", "Si", "Si", "Si", "C", "C", "C", "C", "C", "C", "C", "C", "C", "Si", "Si", "Si", "Si", "Si", "Si", "Si", "Si", "Si", "C", "C", "C", "C", "C", "C", "C", "C", "C", "Si", "Si", "Si", "Si", "Si", "Si", "Si", "Si", "Si", "C", "C", "C", "C", "C", "C", "C", "C", "C", "Si", "Si", "Si", "Si", "Si", "Si", "Si", "Si", "Si", "C", "C", "C", "C", "C", "C", "C", "C", "C", "Si", "Si", "Si", "Si", "Si", "Si", "Si", "Si", "Si", "Ni", "Ni", "Ni", "Ni", "Ni", "Ni", "Ni", "Ni", "Ni", "Ni", "Ni", "Si", "Si", "Ni", "Ni", "Ni", "Ni", "Ni", "Ni", "Ni", "Ni", "Ni", "Ni", "Ni", "Ni", "Ni", "Ni", "Ni", "Ni", "Ni", "Ni", "Ni", "Ni", "Ni", "Ni", "Ni", "Ni", "Ni", "Ni", "Ni", "Ni", "Ni", "Ni", "Ni", "Ni", "Ni", "Ni", "Ni", "Ni", "Ni", "Ni", "Ni", "Ni", "Ni", "Ni", "Ni", "Ni", "Ni", "Ni", "Ni", "Ni", "Ni", "Ni", "Ni", "Ni"], "cartesian_positions_angstrom": [[4.113, 0.566, -13.392], [-1.091, 6.066, -13.383], [1.316, 6.79, -13.368], [3.184, 4.879, -13.314], [-3.064, 7.829, -13.297], [0.792, 4.188, -13.294], [6.666, 1.36, -13.277], [4.851, 3.047, -13.291], [5.609, 5.414, -13.292], [-0.062, 1.794, -13.194], [2.46, 2.343, -13.2], [-1.786, 3.735, -13.192], [3.716, 7.306, -13.191], [-0.164, 7.188, -11.64], [2.127, 5.782, -11.398], [-2.261, 5.943, -11.314], [4.616, 1.61, -11.306], [6.624, 0.204, -11.288], [2.5, 0.44, -11.293], [-0.147, 4.828, -11.279], [5.866, 3.733, -11.195], [3.322, 3.682, -11.188], [4.538, 5.942, -11.175], [-0.03, 0.32, -11.161], [-1.343, 2.477, -11.159], [1.18, 2.656, -11.157], [6.203, 1.832, -9.814], [-3.223, 7.183, -9.809], [-1.671, 4.359, -9.807], [2.99, 1.937, -9.798], [1.493, 4.425, -9.781], [3.113, 7.061, -9.78], [0.685, 6.721, -9.671], [4.586, 4.452, -9.626], [-0.015, 1.791, -9.607], [-3.087, 7.114, -7.912], [6.156, 1.779, -7.911], [-1.558, 4.428, -7.909], [3.067, 1.791, -7.906], [0.016, 7.089, -7.867], [1.541, 4.423, -7.875], [3.099, 7.094, -7.874], [4.61, 4.439, -7.798], [-0.007, 1.778, -7.791], [-1.511, 6.23, -7.307], [4.614, 0.852, -7.305], [1.525, 6.22, -7.246], [1.553, 0.884, -7.234], [-0.009, 3.573, -7.229], [7.671, 0.872, -7.23], [6.16, 3.536, -7.224], [4.624, 6.232, -7.214], [3.059, 3.542, -7.212], [1.549, 6.209, -5.344], [4.613, 0.894, -5.378], [3.072, 3.549, -5.338], [4.619, 6.219, -5.338], [7.682, 0.883, -5.348], [6.155, 3.546, -5.345], [-1.544, 6.212, -5.378], [1.544, 0.886, -5.351], [-0.003, 3.56, -5.348], [3.072, 7.098, -4.714], [6.143, 1.769, -4.721], [4.615, 4.438, -4.716], [-3.065, 7.099, -4.72], [-0.002, 1.776, -4.723], [-1.54, 4.449, -4.722], [-0.001, 7.103, -4.743], [3.085, 1.77, -4.72], [1.537, 4.445, -4.714], [3.076, 7.103, -2.836], [6.152, 1.776, -2.836], [4.614, 4.44, -2.836], [-3.076, 7.103, -2.836], [0.0, 1.776, -2.836], [-1.538, 4.44, -2.836], [0.0, 7.103, -2.836], [3.076, 1.776, -2.836], [1.538, 4.44, -2.836], [0.0, 0.0, -2.205], [7.69, 2.664, -2.205], [6.152, 5.327, -2.205], [-1.538, 7.991, -2.205], [1.538, 2.664, -2.205], [0.0, 5.327, -2.205], [1.538, 7.991, -2.205], [4.614, 2.664, -2.205], [3.076, 5.327, -2.205], [0.0, 0.0, -0.312], [7.69, 2.664, -0.312], [6.152, 5.327, -0.312], [-1.538, 7.991, -0.312], [1.538, 2.664, -0.312], [0.0, 5.327, -0.312], [1.538, 7.991, -0.312], [4.614, 2.664, -0.312], [3.076, 5.327, -0.312], [3.076, 7.103, 0.312], [6.152, 1.776, 0.312], [4.614, 4.44, 0.312], [-3.076, 7.103, 0.312], [0.0, 1.776, 0.312], [-1.538, 4.44, 0.312], [0.0, 7.103, 0.312], [3.076, 1.776, 0.312], [1.538, 4.44, 0.312], [3.076, 7.103, 2.199], [6.152, 1.776, 2.199], [4.614, 4.44, 2.199], [-3.076, 7.103, 2.199], [0.0, 1.776, 2.199], [-1.538, 4.44, 2.199], [0.0, 7.103, 2.199], [3.076, 1.776, 2.199], [1.538, 4.44, 2.199], [1.538, 6.215, 2.83], [4.614, 0.888, 2.83], [3.076, 3.552, 2.83], [4.614, 6.215, 2.83], [7.69, 0.888, 2.83], [6.152, 3.552, 2.83], [-1.538, 6.215, 2.83], [1.538, 0.888, 2.83], [0.0, 3.552, 2.83], [1.538, 6.214, 4.728], [4.614, 0.888, 4.722], [3.076, 3.553, 4.727], [4.614, 6.217, 4.724], [7.691, 0.887, 4.725], [6.15, 3.555, 4.724], [-1.538, 6.218, 4.721], [1.54, 0.889, 4.722], [0.004, 3.555, 4.725], [3.076, 7.1, 5.354], [6.151, 1.777, 5.345], [4.61, 4.443, 5.354], [-3.075, 7.106, 5.349], [0.004, 1.778, 5.348], [-1.537, 4.442, 5.344], [-0.002, 7.103, 5.352], [3.077, 1.776, 5.352], [1.542, 4.44, 5.363], [6.15, 1.777, 7.225], [-1.536, 4.443, 7.227], [0.008, 1.78, 7.232], [-3.076, 7.108, 7.237], [-0.003, 7.102, 7.242], [3.079, 1.775, 7.242], [3.074, 7.098, 7.245], [4.606, 4.445, 7.245], [1.546, 4.441, 7.26], [7.69, 2.664, 7.851], [6.151, 5.328, 7.857], [4.608, 7.997, 7.864], [1.537, 7.994, 7.863], [-1.538, 7.993, 7.877], [4.618, 2.668, 7.871], [-0.0, 5.323, 7.877], [1.547, 2.662, 7.886], [3.076, 5.331, 7.911], [7.684, 2.662, 9.726], [9.215, 0.013, 9.755], [6.15, 5.319, 9.749], [6.152, 0.012, 9.754], [4.625, 2.67, 9.761], [-0.006, 5.319, 9.779], [-1.542, 7.984, 9.792], [1.55, 2.652, 9.793], [3.074, 5.334, 9.85], [-3.104, 7.093, 10.367], [0.018, 7.106, 10.399], [-0.022, 1.788, 10.41], [-1.543, 4.414, 10.41], [6.156, 1.787, 10.43], [3.118, 1.777, 10.452], [4.639, 4.441, 10.456], [3.059, 7.137, 10.464], [1.528, 4.417, 10.476], [3.073, 5.367, 12.247], [-3.482, 6.239, 12.46], [1.111, 7.21, 12.459], [2.299, 2.82, 12.454], [4.855, 3.549, 12.539], [3.987, 1.033, 12.552], [3.651, 7.824, 12.564], [0.596, 4.664, 12.567], [-0.192, 2.219, 12.594], [-1.878, 4.169, 12.596], [6.527, 1.69, 12.614], [1.48, 0.557, 12.811], [-1.091, 6.432, 12.819], [3.372, 3.953, 14.418], [4.103, 6.354, 14.424], [1.663, 5.774, 14.439], [5.872, 4.587, 14.482], [6.889, 0.234, 14.515], [0.905, 3.274, 14.524], [5.133, 2.105, 14.522], [-2.582, 7.036, 14.553], [-0.144, 7.634, 14.548], [2.67, 1.491, 14.544], [7.625, 2.693, 14.543], [0.126, 0.819, 14.59], [-0.819, 5.102, 14.599], [7.958, 1.258, 16.483], [1.258, 1.857, 16.484], [-0.504, 3.674, 16.485], [-2.287, 5.559, 16.478], [-4.075, 7.381, 16.472], [3.737, 2.525, 16.46], [1.973, 4.337, 16.429], [0.222, 6.183, 16.471], [3.046, 0.045, 16.502], [6.21, 3.135, 16.444], [4.439, 4.961, 16.423], [2.681, 6.79, 16.431], [5.51, 0.673, 16.479], [-0.163, 2.262, 18.395], [2.321, 2.895, 18.4], [0.538, 4.732, 18.386], [-1.222, 6.586, 18.428], [1.613, 0.428, 18.434], [4.813, 3.526, 18.387], [3.028, 5.365, 18.389], [1.251, 7.218, 18.398], [4.091, 1.068, 18.431], [-1.936, 4.123, 18.386], [5.52, 5.973, 18.404], [3.734, 7.828, 18.392], [6.566, 1.698, 18.39], [0.892, 3.296, 20.315], [3.418, 3.898, 20.305], [1.56, 5.757, 20.3], [-0.166, 7.611, 20.39], [2.678, 1.462, 20.39], [5.875, 4.538, 20.323], [4.104, 6.44, 20.31], [6.923, 0.267, 20.308], [5.199, 2.064, 20.341], [-0.925, 5.116, 20.344], [-2.643, 6.996, 20.398], [0.195, 0.901, 20.355], [7.651, 2.693, 20.311]]}, "structure_relaxed_in_r2scan": {"lattice_angstrom": [[9.227, 0.0, 0.0], [-4.614, 7.991, 0.0], [3.088, -1.766, 35.667]], "species": ["Ni", "Ni", "Ni", "Ni", "Ni", "Ni", "Ni", "Ni", "Ni", "Ni", "Ni", "Ni", "Ni", "Si", "Ni", "Ni", "Ni", "Ni", "Ni", "Ni", "Ni", "Ni", "Ni", "Ni", "Ni", "Ni", "Si", "Si", "Si", "Si", "Si", "Si", "Ni", "Si", "Si", "C", "C", "C", "C", "C", "C", "C", "C", "C", "Si", "Si", "Si", "Si", "Si", "Si", "Si", "Si", "Si", "C", "C", "C", "C", "C", "C", "C", "C", "C", "Si", "Si", "Si", "Si", "Si", "Si", "Si", "Si", "Si", "C", "C", "C", "C", "C", "C", "C", "C", "C", "Si", "Si", "Si", "Si", "Si", "Si", "Si", "Si", "Si", "C", "C", "C", "C", "C", "C", "C", "C", "C", "Si", "Si", "Si", "Si", "Si", "Si", "Si", "Si", "Si", "C", "C", "C", "C", "C", "C", "C", "C", "C", "Si", "Si", "Si", "Si", "Si", "Si", "Si", "Si", "Si", "C", "C", "C", "C", "C", "C", "C", "C", "C", "Si", "Si", "Si", "Si", "Si", "Si", "Si", "Si", "Si", "C", "C", "C", "C", "C", "C", "C", "C", "C", "Si", "Si", "Si", "Si", "Si", "Si", "Si", "Si", "Si", "C", "C", "C", "C", "C", "C", "C", "C", "C", "Si", "Si", "Si", "Si", "Si", "Si", "Si", "Si", "Si", "Ni", "Ni", "Ni", "Ni", "Ni", "Ni", "Ni", "Ni", "Ni", "Ni", "Ni", "Si", "Si", "Ni", "Ni", "Ni", "Ni", "Ni", "Ni", "Ni", "Ni", "Ni", "Ni", "Ni", "Ni", "Ni", "Ni", "Ni", "Ni", "Ni", "Ni", "Ni", "Ni", "Ni", "Ni", "Ni", "Ni", "Ni", "Ni", "Ni", "Ni", "Ni", "Ni", "Ni", "Ni", "Ni", "Ni", "Ni", "Ni", "Ni", "Ni", "Ni", "Ni", "Ni", "Ni", "Ni", "Ni", "Ni", "Ni", "Ni", "Ni", "Ni", "Ni", "Ni", "Ni"], "cartesian_positions_angstrom": [[4.112, 0.574, -13.411], [-1.1, 6.048, -13.403], [1.322, 6.778, -13.39], [3.186, 4.888, -13.324], [-3.04, 7.827, -13.319], [0.781, 4.191, -13.316], [6.658, 1.334, -13.303], [4.847, 3.041, -13.308], [5.616, 5.407, -13.303], [-0.064, 1.787, -13.226], [2.449, 2.345, -13.243], [-1.794, 3.708, -13.241], [3.724, 7.31, -13.236], [-0.178, 7.193, -11.657], [2.113, 5.776, -11.396], [-2.254, 5.963, -11.288], [4.623, 1.6, -11.282], [6.636, 0.204, -11.285], [2.487, 0.462, -11.282], [-0.158, 4.816, -11.284], [5.882, 3.733, -11.193], [3.318, 3.675, -11.188], [4.528, 5.953, -11.165], [-0.028, 0.314, -11.173], [-1.345, 2.474, -11.16], [1.184, 2.682, -11.159], [6.217, 1.815, -9.794], [-3.232, 7.198, -9.788], [-1.66, 4.358, -9.792], [2.992, 1.942, -9.777], [1.462, 4.457, -9.759], [3.075, 7.049, -9.762], [0.597, 6.762, -9.687], [4.588, 4.448, -9.634], [-0.004, 1.785, -9.619], [-3.084, 7.115, -7.906], [6.16, 1.779, -7.903], [-1.556, 4.426, -7.903], [3.072, 1.792, -7.898], [0.019, 7.091, -7.837], [1.544, 4.425, -7.864], [3.102, 7.09, -7.865], [4.612, 4.439, -7.807], [-0.002, 1.777, -7.8], [-1.51, 6.227, -7.302], [4.62, 0.854, -7.298], [1.526, 6.221, -7.246], [1.555, 0.885, -7.232], [-0.006, 3.571, -7.23], [7.676, 0.87, -7.231], [6.161, 3.537, -7.226], [4.628, 6.23, -7.217], [3.064, 3.542, -7.214], [1.552, 6.207, -5.339], [4.613, 0.896, -5.372], [3.075, 3.549, -5.335], [4.622, 6.217, -5.336], [7.684, 0.882, -5.344], [6.155, 3.545, -5.343], [-1.546, 6.21, -5.374], [1.545, 0.886, -5.346], [-0.003, 3.558, -5.344], [3.076, 7.098, -4.717], [6.143, 1.77, -4.723], [4.616, 4.437, -4.719], [-3.065, 7.098, -4.721], [-0.001, 1.776, -4.725], [-1.541, 4.448, -4.723], [-0.0, 7.103, -4.744], [3.085, 1.772, -4.721], [1.54, 4.443, -4.716], [3.076, 7.103, -2.836], [6.152, 1.776, -2.836], [4.614, 4.44, -2.836], [-3.076, 7.103, -2.836], [0.0, 1.776, -2.836], [-1.538, 4.44, -2.836], [0.0, 7.103, -2.836], [3.076, 1.776, -2.836], [1.538, 4.44, -2.836], [0.0, 0.0, -2.205], [7.69, 2.664, -2.205], [6.152, 5.327, -2.205], [-1.538, 7.991, -2.205], [1.538, 2.664, -2.205], [0.0, 5.327, -2.205], [1.538, 7.991, -2.205], [4.614, 2.664, -2.205], [3.076, 5.327, -2.205], [0.0, 0.0, -0.312], [7.69, 2.664, -0.312], [6.152, 5.327, -0.312], [-1.538, 7.991, -0.312], [1.538, 2.664, -0.312], [0.0, 5.327, -0.312], [1.538, 7.991, -0.312], [4.614, 2.664, -0.312], [3.076, 5.327, -0.312], [3.076, 7.103, 0.312], [6.152, 1.776, 0.312], [4.614, 4.44, 0.312], [-3.076, 7.103, 0.312], [0.0, 1.776, 0.312], [-1.538, 4.44, 0.312], [0.0, 7.103, 0.312], [3.076, 1.776, 0.312], [1.538, 4.44, 0.312], [3.076, 7.103, 2.199], [6.152, 1.776, 2.199], [4.614, 4.44, 2.199], [-3.076, 7.103, 2.199], [0.0, 1.776, 2.199], [-1.538, 4.44, 2.199], [0.0, 7.103, 2.199], [3.076, 1.776, 2.199], [1.538, 4.44, 2.199], [1.538, 6.215, 2.83], [4.614, 0.888, 2.83], [3.076, 3.552, 2.83], [4.614, 6.215, 2.83], [7.69, 0.888, 2.83], [6.152, 3.552, 2.83], [-1.538, 6.215, 2.83], [1.538, 0.888, 2.83], [0.0, 3.552, 2.83], [1.538, 6.214, 4.724], [4.613, 0.885, 4.718], [3.075, 3.55, 4.723], [4.614, 6.215, 4.721], [7.691, 0.885, 4.722], [6.149, 3.553, 4.721], [-1.539, 6.216, 4.718], [1.54, 0.887, 4.718], [0.004, 3.553, 4.722], [3.076, 7.098, 5.35], [6.15, 1.774, 5.34], [4.609, 4.441, 5.349], [-3.075, 7.105, 5.344], [0.004, 1.776, 5.343], [-1.537, 4.441, 5.34], [-0.002, 7.102, 5.347], [3.077, 1.773, 5.347], [1.542, 4.44, 5.356], [6.151, 1.773, 7.217], [-1.537, 4.44, 7.218], [0.006, 1.778, 7.223], [-3.077, 7.105, 7.228], [-0.002, 7.099, 7.233], [3.08, 1.771, 7.233], [3.074, 7.097, 7.24], [4.606, 4.441, 7.238], [1.544, 4.438, 7.251], [7.688, 2.662, 7.842], [6.15, 5.325, 7.846], [4.608, 7.997, 7.856], [1.536, 7.991, 7.856], [-1.538, 7.989, 7.871], [4.619, 2.662, 7.86], [-0.002, 5.321, 7.868], [1.547, 2.658, 7.872], [3.076, 5.328, 7.897], [7.683, 2.66, 9.714], [9.221, 0.011, 9.742], [6.153, 5.317, 9.729], [6.151, 0.01, 9.742], [4.623, 2.664, 9.744], [-0.006, 5.322, 9.762], [-1.544, 7.981, 9.78], [1.55, 2.647, 9.77], [3.074, 5.33, 9.832], [-3.104, 7.089, 10.359], [0.016, 7.101, 10.392], [-0.022, 1.786, 10.395], [-1.541, 4.415, 10.398], [6.155, 1.786, 10.42], [3.116, 1.779, 10.439], [4.643, 4.434, 10.434], [3.061, 7.134, 10.448], [1.524, 4.411, 10.453], [3.071, 5.37, 12.278], [-3.461, 6.246, 12.457], [1.118, 7.225, 12.462], [2.289, 2.828, 12.464], [4.858, 3.552, 12.527], [3.953, 1.024, 12.546], [3.672, 7.831, 12.558], [0.599, 4.67, 12.558], [-0.185, 2.228, 12.592], [-1.87, 4.189, 12.598], [6.528, 1.703, 12.618], [1.48, 0.555, 12.778], [-1.078, 6.442, 12.788], [3.387, 3.949, 14.438], [4.108, 6.37, 14.439], [1.668, 5.775, 14.45], [5.852, 4.582, 14.482], [6.905, 0.234, 14.514], [0.914, 3.303, 14.528], [5.135, 2.101, 14.526], [-2.574, 7.046, 14.556], [-0.127, 7.647, 14.549], [2.672, 1.515, 14.553], [7.634, 2.703, 14.544], [0.139, 0.838, 14.591], [-0.814, 5.109, 14.597], [7.971, 1.262, 16.495], [1.257, 1.869, 16.499], [-0.51, 3.686, 16.505], [-2.284, 5.556, 16.49], [-4.07, 7.387, 16.486], [3.741, 2.527, 16.485], [1.979, 4.345, 16.462], [0.224, 6.179, 16.486], [3.05, 0.05, 16.494], [6.214, 3.126, 16.46], [4.444, 4.964, 16.447], [2.684, 6.795, 16.454], [5.519, 0.671, 16.492], [-0.158, 2.27, 18.427], [2.319, 2.894, 18.44], [0.528, 4.748, 18.429], [-1.238, 6.598, 18.461], [1.62, 0.438, 18.468], [4.8, 3.513, 18.431], [3.03, 5.365, 18.437], [1.249, 7.205, 18.434], [4.094, 1.048, 18.463], [-1.954, 4.126, 18.421], [5.517, 5.983, 18.44], [3.749, 7.826, 18.431], [6.568, 1.678, 18.425], [0.874, 3.302, 20.37], [3.401, 3.898, 20.372], [1.557, 5.746, 20.371], [-0.171, 7.594, 20.445], [2.68, 1.463, 20.442], [5.859, 4.528, 20.374], [4.088, 6.426, 20.376], [6.923, 0.26, 20.364], [5.198, 2.064, 20.406], [-0.935, 5.103, 20.406], [-2.662, 6.997, 20.45], [0.173, 0.904, 20.415], [7.638, 2.692, 20.367]]}}, {"contact_face": "(111)", "contact_strains_percent": [-4.5, -4.5], "area_angstrom2": 57.4, "formula": "C63Ni79Si72", "electron_barrier_eV": 1.76, "hole_barrier_eV": 1.38, "interface_energy_J_per_m2": 0.62, "rough_electron_barrier_at_the_opposite_face_eV": 1.07, "k_mesh": [4, 4, 1], "largest_force_eV_per_angstrom": 0.043, "relaxation_settled": true, "thickest_mixed_layer_angstrom": 0.8, "contact_atoms": 79, "contact_atoms_over_3.6_angstrom_from_the_semiconductors": 48, "structure_from_the_learned_potential": {"lattice_angstrom": [[-1.538, 7.991, 0.0], [-6.152, -5.327, 0.0], [-0.198, -4.059, 38.595]], "species": ["Ni", "Ni", "Ni", "Ni", "Ni", "Ni", "Ni", "Ni", "Ni", "Ni", "Ni", "Ni", "Ni", "Ni", "Ni", "Ni", "Ni", "Ni", "Ni", "Ni", "Ni", "Si", "Si", "Si", "Si", "Si", "Si", "Si", "C", "C", "C", "C", "C", "C", "C", "Si", "Si", "Si", "Si", "Si", "Si", "Si", "C", "C", "C", "C", "C", "C", "C", "Si", "Si", "Si", "Si", "Si", "Si", "Si", "C", "C", "C", "C", "C", "C", "C", "Si", "Si", "Si", "Si", "Si", "Si", "Si", "C", "C", "C", "C", "C", "C", "C", "Si", "Si", "Si", "Si", "Si", "Si", "Si", "C", "C", "C", "C", "C", "C", "C", "Si", "Si", "Si", "Si", "Si", "Si", "Si", "C", "C", "C", "C", "C", "C", "C", "Si", "Si", "Si", "Si", "Si", "Si", "Si", "C", "C", "C", "C", "C", "C", "C", "Si", "Si", "Si", "Si", "Si", "Si", "Si", "C", "C", "C", "C", "C", "C", "C", "Si", "Si", "Si", "Si", "Si", "Si", "Si", "C", "C", "C", "C", "C", "C", "C", "Si", "Si", "Si", "Si", "Si", "Si", "Si", "Ni", "Ni", "Ni", "Ni", "Ni", "Ni", "Ni", "Ni", "Ni", "Ni", "Si", "Si", "Ni", "Ni", "Ni", "Ni", "Ni", "Ni", "Ni", "Ni", "Ni", "Ni", "Ni", "Ni", "Ni", "Ni", "Ni", "Ni", "Ni", "Ni", "Ni", "Ni", "Ni", "Ni", "Ni", "Ni", "Ni", "Ni", "Ni", "Ni", "Ni", "Ni", "Ni", "Ni", "Ni", "Ni", "Ni", "Ni", "Ni", "Ni", "Ni", "Ni", "Ni", "Ni", "Ni", "Ni", "Ni", "Ni", "Ni", "Ni"], "cartesian_positions_angstrom": [[-3.836, 3.999, -15.742], [-6.925, 1.32, -15.734], [-6.162, -2.657, -15.74], [-5.386, -0.435, -15.684], [-2.299, 2.216, -15.681], [-3.088, 6.207, -15.683], [-6.154, 3.552, -15.668], [-3.079, -0.0, -15.621], [-1.54, 4.439, -15.644], [-4.612, 1.796, -15.595], [-3.866, -2.227, -15.605], [-0.757, 0.429, -15.595], [-1.799, 5.902, -13.627], [-2.682, 3.484, -13.628], [-6.295, -1.401, -13.628], [-6.155, 2.161, -13.617], [-4.953, 4.242, -13.62], [-5.818, -3.748, -13.617], [-4.476, 0.426, -13.578], [-2.756, -1.424, -13.578], [-2.011, 0.993, -13.575], [-4.35, 2.477, -12.375], [-0.296, -0.139, -12.374], [-4.587, -2.343, -12.374], [-6.232, 0.257, -12.254], [-3.266, 5.13, -12.254], [-1.276, 2.601, -12.254], [-3.08, -0.001, -12.021], [-0.04, -0.024, -10.446], [-4.577, 2.638, -10.446], [-4.614, -2.624, -10.445], [-6.168, 0.031, -10.39], [-3.1, 5.296, -10.39], [-1.502, 2.657, -10.389], [-3.077, -0.003, -10.229], [-6.153, 1.8, -9.798], [-6.129, -3.568, -9.798], [-4.638, 4.422, -9.798], [-1.54, 4.437, -9.771], [-3.057, 1.799, -9.723], [-4.647, -0.886, -9.724], [-1.527, -0.92, -9.723], [-6.145, -3.562, -7.899], [-6.149, 1.784, -7.899], [-4.626, 4.435, -7.899], [-1.539, 4.437, -7.886], [-3.068, 1.788, -7.856], [-4.632, -0.89, -7.857], [-1.531, -0.905, -7.856], [-6.152, 3.549, -7.246], [-4.616, 0.895, -7.238], [-1.53, 0.883, -7.239], [-3.083, -1.784, -7.238], [-3.081, 3.562, -7.237], [-1.525, 6.211, -7.238], [-6.161, -1.788, -7.237], [-1.535, 0.887, -5.352], [-3.077, 3.556, -5.35], [-6.156, -1.781, -5.35], [-1.532, 6.214, -5.35], [-3.077, -1.779, -5.351], [-4.615, 0.889, -5.351], [-6.151, 3.551, -5.355], [-6.151, -3.554, -4.721], [-1.538, 4.439, -4.721], [-4.616, -0.889, -4.724], [-6.15, 1.776, -4.721], [-1.537, -0.89, -4.724], [-3.075, 1.777, -4.724], [-4.616, 4.439, -4.721], [-6.152, -3.552, -2.836], [-1.538, 4.44, -2.836], [-4.614, -0.888, -2.836], [-6.152, 1.776, -2.836], [-1.538, -0.888, -2.836], [-3.076, 1.776, -2.836], [-4.614, 4.44, -2.836], [-4.614, -2.664, -2.205], [-6.152, 0.0, -2.205], [-3.076, 0.0, -2.205], [-4.614, 2.664, -2.205], [0.0, 0.0, -2.205], [-1.538, 2.664, -2.205], [-3.076, 5.327, -2.205], [-4.614, -2.664, -0.312], [-6.152, 0.0, -0.312], [-3.076, 0.0, -0.312], [-4.614, 2.664, -0.312], [0.0, 0.0, -0.312], [-1.538, 2.664, -0.312], [-3.076, 5.327, -0.312], [-6.152, -3.552, 0.312], [-1.538, 4.44, 0.312], [-4.614, -0.888, 0.312], [-6.152, 1.776, 0.312], [-1.538, -0.888, 0.312], [-3.076, 1.776, 0.312], [-4.614, 4.44, 0.312], [-6.152, -3.552, 2.199], [-1.538, 4.44, 2.199], [-4.614, -0.888, 2.199], [-6.152, 1.776, 2.199], [-1.538, -0.888, 2.199], [-3.076, 1.776, 2.199], [-4.614, 4.44, 2.199], [-1.538, 0.888, 2.83], [-3.076, 3.552, 2.83], [-6.152, -1.776, 2.83], [-1.538, 6.215, 2.83], [-3.076, -1.776, 2.83], [-4.614, 0.888, 2.83], [-6.152, 3.552, 2.83], [-1.538, 0.892, 4.725], [-3.077, 3.554, 4.726], [-6.152, -1.775, 4.723], [-1.534, 6.216, 4.723], [-3.074, -1.777, 4.723], [-4.611, 0.889, 4.725], [-6.152, 3.553, 4.725], [-6.152, -3.549, 5.355], [-1.538, 4.44, 5.353], [-4.613, -0.89, 5.348], [-6.148, 1.778, 5.353], [-1.536, -0.887, 5.344], [-3.076, 1.781, 5.356], [-4.617, 4.439, 5.356], [-1.534, -0.888, 7.222], [-4.612, -0.892, 7.232], [-1.536, 4.442, 7.24], [-6.154, -3.549, 7.244], [-6.144, 1.779, 7.242], [-4.62, 4.437, 7.247], [-3.078, 1.784, 7.248], [-3.07, -0.003, 7.851], [-6.142, 0.002, 7.864], [-3.082, 5.332, 7.866], [-7.689, 2.66, 7.869], [-1.536, 2.669, 7.884], [-4.618, -2.663, 7.886], [-4.616, 2.669, 7.894], [-3.057, -0.01, 9.729], [-3.092, 5.337, 9.751], [-1.544, 7.976, 9.753], [-6.135, -0.003, 9.757], [-1.538, 2.678, 9.796], [-4.63, -2.66, 9.794], [-4.621, 2.667, 9.813], [-1.545, 4.481, 10.387], [-3.061, 1.744, 10.387], [-4.577, -0.868, 10.435], [-6.158, -3.588, 10.449], [-6.173, 1.753, 10.443], [-1.536, -0.89, 10.45], [-4.625, 4.469, 10.467], [-4.56, 2.599, 12.097], [-5.356, 0.342, 12.478], [-2.988, 0.842, 12.522], [-4.585, -3.615, 12.536], [-1.494, 5.05, 12.576], [-3.804, -1.38, 12.596], [-6.886, 2.115, 12.61], [-0.716, 1.39, 12.629], [-3.824, 4.812, 12.643], [-1.465, -0.961, 12.669], [-2.41, 2.993, 12.876], [-6.018, -1.833, 12.906], [-4.308, 1.283, 14.556], [-5.835, 3.039, 14.604], [-6.616, 0.811, 14.637], [-3.543, -2.719, 14.692], [-2.76, -0.504, 14.691], [-2.765, 5.7, 14.7], [-0.449, -0.071, 14.697], [-3.569, 3.494, 14.738], [-1.998, 1.685, 14.742], [-5.058, -0.923, 14.742], [-5.824, -3.189, 14.761], [-1.236, 3.913, 14.771], [-4.816, -2.28, 16.781], [-5.578, 1.709, 16.682], [-6.351, -0.503, 16.772], [-0.974, 2.593, 16.798], [-1.732, 0.367, 16.772], [-5.578, -4.519, 16.765], [-1.733, 6.583, 16.739], [-2.523, 4.372, 16.793], [-3.285, 2.152, 16.75], [-4.036, -0.05, 16.747], [-2.512, -1.844, 16.751], [-4.836, 3.931, 16.765], [-6.099, -1.839, 18.827], [-6.858, 2.148, 18.798], [-1.484, 5.261, 18.815], [-2.26, 3.041, 18.829], [-3.018, 0.822, 18.805], [-0.711, 1.262, 18.817], [-1.479, -0.961, 18.805], [-3.8, 4.816, 18.83], [-4.563, 2.598, 18.803], [-5.324, 0.382, 18.794], [-3.79, -1.396, 18.815], [-4.562, -3.618, 18.832], [-1.233, 3.937, 20.874], [-0.455, -0.061, 20.849], [-2.765, 5.699, 20.861], [-3.536, 3.491, 20.894], [-4.307, 1.27, 20.848], [-2.0, 1.706, 20.856], [-2.757, -0.512, 20.85], [-3.54, -2.73, 20.897], [-5.835, 3.038, 20.887], [-6.6, 0.824, 20.858], [-5.073, -0.958, 20.865], [-5.836, -3.169, 20.867]]}, "structure_relaxed_in_r2scan": {"lattice_angstrom": [[-1.538, 7.991, 0.0], [-6.152, -5.327, 0.0], [-0.18, -4.066, 38.658]], "species": ["Ni", "Ni", "Ni", "Ni", "Ni", "Ni", "Ni", "Ni", "Ni", "Ni", "Ni", "Ni", "Ni", "Ni", "Ni", "Ni", "Ni", "Ni", "Ni", "Ni", "Ni", "Si", "Si", "Si", "Si", "Si", "Si", "Si", "C", "C", "C", "C", "C", "C", "C", "Si", "Si", "Si", "Si", "Si", "Si", "Si", "C", "C", "C", "C", "C", "C", "C", "Si", "Si", "Si", "Si", "Si", "Si", "Si", "C", "C", "C", "C", "C", "C", "C", "Si", "Si", "Si", "Si", "Si", "Si", "Si", "C", "C", "C", "C", "C", "C", "C", "Si", "Si", "Si", "Si", "Si", "Si", "Si", "C", "C", "C", "C", "C", "C", "C", "Si", "Si", "Si", "Si", "Si", "Si", "Si", "C", "C", "C", "C", "C", "C", "C", "Si", "Si", "Si", "Si", "Si", "Si", "Si", "C", "C", "C", "C", "C", "C", "C", "Si", "Si", "Si", "Si", "Si", "Si", "Si", "C", "C", "C", "C", "C", "C", "C", "Si", "Si", "Si", "Si", "Si", "Si", "Si", "C", "C", "C", "C", "C", "C", "C", "Si", "Si", "Si", "Si", "Si", "Si", "Si", "Ni", "Ni", "Ni", "Ni", "Ni", "Ni", "Ni", "Ni", "Ni", "Ni", "Si", "Si", "Ni", "Ni", "Ni", "Ni", "Ni", "Ni", "Ni", "Ni", "Ni", "Ni", "Ni", "Ni", "Ni", "Ni", "Ni", "Ni", "Ni", "Ni", "Ni", "Ni", "Ni", "Ni", "Ni", "Ni", "Ni", "Ni", "Ni", "Ni", "Ni", "Ni", "Ni", "Ni", "Ni", "Ni", "Ni", "Ni", "Ni", "Ni", "Ni", "Ni", "Ni", "Ni", "Ni", "Ni", "Ni", "Ni", "Ni", "Ni"], "cartesian_positions_angstrom": [[-3.833, 4.001, -15.766], [-6.929, 1.32, -15.759], [-6.164, -2.652, -15.769], [-5.39, -0.432, -15.699], [-2.299, 2.216, -15.698], [-3.089, 6.209, -15.7], [-6.154, 3.554, -15.703], [-3.08, 0.001, -15.653], [-1.542, 4.439, -15.662], [-4.615, 1.801, -15.662], [-3.869, -2.228, -15.658], [-0.755, 0.432, -15.66], [-1.779, 5.917, -13.612], [-2.689, 3.493, -13.616], [-6.283, -1.422, -13.616], [-6.142, 2.17, -13.624], [-4.957, 4.246, -13.625], [-5.812, -3.76, -13.629], [-4.457, 0.484, -13.603], [-2.797, -1.437, -13.595], [-1.967, 0.95, -13.594], [-4.356, 2.493, -12.348], [-0.271, -0.13, -12.349], [-4.588, -2.364, -12.348], [-6.203, 0.233, -12.252], [-3.259, 5.158, -12.25], [-1.3, 2.586, -12.251], [-3.085, 0.001, -12.037], [-0.035, -0.023, -10.43], [-4.578, 2.641, -10.428], [-4.613, -2.628, -10.428], [-6.164, 0.031, -10.385], [-3.099, 5.297, -10.384], [-1.501, 2.655, -10.384], [-3.076, -0.003, -10.238], [-6.152, 1.796, -9.791], [-6.132, -3.565, -9.789], [-4.633, 4.425, -9.789], [-1.538, 4.437, -9.777], [-3.056, 1.795, -9.724], [-4.642, -0.886, -9.724], [-1.529, -0.918, -9.725], [-6.143, -3.56, -7.888], [-6.151, 1.787, -7.89], [-4.625, 4.434, -7.888], [-1.538, 4.439, -7.883], [-3.067, 1.787, -7.852], [-4.629, -0.887, -7.852], [-1.533, -0.902, -7.853], [-6.152, 3.551, -7.24], [-4.617, 0.896, -7.24], [-1.53, 0.885, -7.24], [-3.083, -1.784, -7.24], [-3.079, 3.561, -7.239], [-1.528, 6.212, -7.24], [-6.16, -1.784, -7.239], [-1.535, 0.886, -5.348], [-3.078, 3.557, -5.348], [-6.157, -1.78, -5.348], [-1.532, 6.213, -5.348], [-3.078, -1.778, -5.348], [-4.615, 0.891, -5.348], [-6.152, 3.551, -5.348], [-6.151, -3.554, -4.72], [-1.538, 4.439, -4.72], [-4.617, -0.889, -4.724], [-6.151, 1.777, -4.72], [-1.536, -0.89, -4.724], [-3.075, 1.778, -4.724], [-4.616, 4.439, -4.72], [-6.152, -3.552, -2.836], [-1.538, 4.44, -2.836], [-4.614, -0.888, -2.836], [-6.152, 1.776, -2.836], [-1.538, -0.888, -2.836], [-3.076, 1.776, -2.836], [-4.614, 4.44, -2.836], [-4.614, -2.664, -2.205], [-6.152, 0.0, -2.205], [-3.076, 0.0, -2.205], [-4.614, 2.664, -2.205], [0.0, 0.0, -2.205], [-1.538, 2.664, -2.205], [-3.076, 5.327, -2.205], [-4.614, -2.664, -0.312], [-6.152, 0.0, -0.312], [-3.076, 0.0, -0.312], [-4.614, 2.664, -0.312], [0.0, 0.0, -0.312], [-1.538, 2.664, -0.312], [-3.076, 5.327, -0.312], [-6.152, -3.552, 0.312], [-1.538, 4.44, 0.312], [-4.614, -0.888, 0.312], [-6.152, 1.776, 0.312], [-1.538, -0.888, 0.312], [-3.076, 1.776, 0.312], [-4.614, 4.44, 0.312], [-6.152, -3.552, 2.199], [-1.538, 4.44, 2.199], [-4.614, -0.888, 2.199], [-6.152, 1.776, 2.199], [-1.538, -0.888, 2.199], [-3.076, 1.776, 2.199], [-4.614, 4.44, 2.199], [-1.538, 0.888, 2.83], [-3.076, 3.552, 2.83], [-6.152, -1.776, 2.83], [-1.538, 6.215, 2.83], [-3.076, -1.776, 2.83], [-4.614, 0.888, 2.83], [-6.152, 3.552, 2.83], [-1.541, 0.889, 4.721], [-3.078, 3.553, 4.721], [-6.153, -1.776, 4.719], [-1.536, 6.216, 4.718], [-3.076, -1.779, 4.718], [-4.613, 0.888, 4.721], [-6.155, 3.552, 4.721], [-6.155, -3.55, 5.351], [-1.539, 4.44, 5.348], [-4.614, -0.891, 5.343], [-6.15, 1.777, 5.347], [-1.538, -0.889, 5.34], [-3.078, 1.779, 5.35], [-4.618, 4.437, 5.35], [-1.537, -0.89, 7.214], [-4.613, -0.893, 7.224], [-1.54, 4.443, 7.231], [-6.158, -3.551, 7.238], [-6.149, 1.778, 7.232], [-4.623, 4.437, 7.238], [-3.079, 1.782, 7.239], [-3.071, -0.005, 7.842], [-6.144, 0.0, 7.853], [-3.086, 5.331, 7.858], [-7.694, 2.658, 7.861], [-1.54, 2.671, 7.879], [-4.622, -2.666, 7.877], [-4.619, 2.667, 7.877], [-3.063, -0.01, 9.716], [-3.096, 5.336, 9.74], [-1.547, 7.978, 9.744], [-6.139, -0.005, 9.739], [-1.545, 2.68, 9.784], [-4.636, -2.66, 9.782], [-4.625, 2.667, 9.789], [-1.549, 4.481, 10.382], [-3.073, 1.744, 10.375], [-4.582, -0.866, 10.42], [-6.166, -3.589, 10.441], [-6.176, 1.751, 10.429], [-1.544, -0.888, 10.438], [-4.629, 4.465, 10.452], [-4.566, 2.601, 12.11], [-5.366, 0.348, 12.488], [-2.997, 0.837, 12.515], [-4.589, -3.613, 12.549], [-1.505, 5.036, 12.573], [-3.82, -1.381, 12.59], [-6.906, 2.116, 12.61], [-0.722, 1.403, 12.63], [-3.834, 4.809, 12.654], [-1.474, -0.967, 12.68], [-2.427, 2.987, 12.876], [-6.038, -1.83, 12.886], [-4.306, 1.286, 14.581], [-5.834, 3.034, 14.623], [-6.613, 0.816, 14.64], [-3.544, -2.722, 14.701], [-2.761, -0.504, 14.7], [-2.765, 5.703, 14.704], [-0.449, -0.067, 14.709], [-3.568, 3.497, 14.762], [-1.998, 1.685, 14.752], [-5.057, -0.924, 14.746], [-5.822, -3.189, 14.767], [-1.236, 3.919, 14.78], [-4.816, -2.278, 16.791], [-5.577, 1.714, 16.701], [-6.349, -0.502, 16.784], [-0.972, 2.594, 16.81], [-1.733, 0.373, 16.798], [-5.578, -4.514, 16.78], [-1.733, 6.589, 16.744], [-2.517, 4.374, 16.807], [-3.279, 2.158, 16.773], [-4.037, -0.049, 16.763], [-2.511, -1.842, 16.758], [-4.83, 3.933, 16.787], [-6.088, -1.839, 18.841], [-6.853, 2.151, 18.819], [-1.474, 5.261, 18.824], [-2.248, 3.042, 18.854], [-3.014, 0.822, 18.832], [-0.704, 1.266, 18.845], [-1.474, -0.961, 18.823], [-3.79, 4.815, 18.851], [-4.555, 2.598, 18.83], [-5.318, 0.383, 18.813], [-3.782, -1.399, 18.833], [-4.551, -3.618, 18.85], [-1.209, 3.926, 20.896], [-0.438, -0.065, 20.885], [-2.745, 5.695, 20.88], [-3.517, 3.482, 20.924], [-4.292, 1.265, 20.874], [-1.983, 1.7, 20.894], [-2.738, -0.518, 20.887], [-3.518, -2.734, 20.922], [-5.822, 3.034, 20.918], [-6.59, 0.818, 20.879], [-5.054, -0.956, 20.888], [-5.815, -3.174, 20.894]]}}, {"contact_face": "(110)", "contact_strains_percent": [0.6, -4.8], "area_angstrom2": 65.5, "formula": "C64Ni76Si74", "electron_barrier_eV": 1.53, "hole_barrier_eV": 1.61, "interface_energy_J_per_m2": 1.4, "rough_electron_barrier_at_the_opposite_face_eV": 1.38, "k_mesh": [4, 4, 1], "largest_force_eV_per_angstrom": 0.061, "relaxation_settled": true, "thickest_mixed_layer_angstrom": 1.5, "contact_atoms": 76, "contact_atoms_over_3.6_angstrom_from_the_semiconductors": 39, "structure_from_the_learned_potential": {"lattice_angstrom": [[-1.538, 7.991, 0.0], [-7.689, -2.664, 0.0], [-3.36, -4.154, 34.443]], "species": ["Ni", "Ni", "Ni", "Ni", "Ni", "Ni", "Ni", "Ni", "Ni", "Ni", "Ni", "Ni", "Ni", "Ni", "Ni", "Ni", "Si", "Ni", "Ni", "Ni", "Ni", "Ni", "Ni", "Ni", "Ni", "Si", "Si", "Si", "Si", "Si", "Si", "Si", "Si", "C", "C", "C", "C", "C", "C", "C", "C", "Si", "Si", "Si", "Si", "Si", "Si", "Si", "Si", "C", "C", "C", "C", "C", "C", "C", "C", "Si", "Si", "Si", "Si", "Si", "Si", "Si", "Si", "C", "C", "C", "C", "C", "C", "C", "C", "Si", "Si", "Si", "Si", "Si", "Si", "Si", "Si", "C", "C", "C", "C", "C", "C", "C", "C", "Si", "Si", "Si", "Si", "Si", "Si", "Si", "Si", "C", "C", "C", "C", "C", "C", "C", "C", "Si", "Si", "Si", "Si", "Si", "Si", "Si", "Si", "C", "C", "C", "C", "C", "C", "C", "C", "Si", "Si", "Si", "Si", "Si", "Si", "Si", "Si", "C", "C", "C", "C", "C", "C", "C", "C", "Si", "Si", "Si", "Si", "Si", "Si", "Si", "Si", "C", "C", "C", "C", "C", "C", "C", "C", "Si", "Si", "Si", "Si", "Si", "Si", "Si", "Si", "Ni", "Ni", "Ni", "Ni", "Ni", "Ni", "Ni", "Ni", "Ni", "Ni", "Ni", "Ni", "Si", "Ni", "Ni", "Ni", "Ni", "Ni", "Ni", "Ni", "Ni", "Ni", "Ni", "Ni", "Ni", "Ni", "Ni", "Ni", "Ni", "Ni", "Ni", "Ni", "Ni", "Ni", "Ni", "Ni", "Ni", "Ni", "Ni", "Ni", "Ni", "Ni", "Ni", "Ni", "Ni", "Ni", "Ni", "Ni", "Ni", "Ni", "Ni", "Ni", "Ni"], "cartesian_positions_angstrom": [[-4.74, 4.636, -14.226], [-8.044, 5.601, -13.93], [-8.561, 3.249, -13.973], [-1.381, 3.577, -13.884], [-5.879, 0.051, -13.806], [-2.05, 1.232, -13.811], [-4.301, 6.953, -13.786], [-5.294, 2.36, -13.739], [-2.805, 5.247, -12.886], [-2.239, 7.51, -12.728], [-7.745, -0.785, -12.689], [-3.241, 2.905, -12.628], [-7.256, 1.691, -12.563], [-6.899, 4.006, -12.528], [-4.806, -1.62, -12.522], [-3.921, 0.635, -12.284], [-4.859, 4.63, -12.134], [-1.252, 3.224, -11.226], [-1.19, 5.999, -11.178], [-4.41, 6.642, -11.185], [-6.068, 0.137, -11.125], [-1.687, 0.858, -11.096], [-5.052, 2.581, -11.1], [-6.7, -2.283, -11.093], [-3.159, 4.481, -10.662], [-3.102, 2.137, -9.986], [-4.739, -1.215, -9.94], [-2.756, 7.026, -9.847], [-7.734, -0.769, -9.836], [-7.425, 4.261, -9.676], [-6.469, 1.782, -9.655], [-5.042, 4.454, -9.613], [-1.186, 4.568, -9.533], [-3.087, 1.818, -8.011], [-4.622, -0.912, -7.988], [-3.028, 7.092, -7.933], [-7.694, -0.866, -7.922], [-7.689, 4.414, -7.805], [-6.162, 1.762, -7.801], [-4.651, 4.43, -7.793], [-1.521, 4.452, -7.734], [-4.597, 0.877, -7.339], [-1.552, 0.9, -7.34], [-4.611, 6.232, -7.293], [-6.152, -1.775, -7.278], [-3.089, 3.551, -7.248], [-1.535, 6.233, -7.176], [-7.679, 0.869, -7.168], [-6.165, 3.531, -7.152], [-1.543, 0.892, -5.407], [-3.08, 3.545, -5.352], [-6.15, -1.77, -5.37], [-7.685, 0.875, -5.307], [-1.544, 6.225, -5.31], [-4.612, 6.225, -5.381], [-4.599, 0.88, -5.402], [-6.156, 3.543, -5.294], [-7.694, -0.9, -4.725], [-1.543, 4.435, -4.711], [-4.61, -0.884, -4.739], [-6.137, 1.76, -4.714], [-7.691, 4.447, -4.707], [-3.087, 7.116, -4.728], [-3.075, 1.77, -4.739], [-4.61, 4.444, -4.721], [-7.69, -0.888, -2.836], [-1.538, 4.44, -2.836], [-4.614, -0.888, -2.836], [-6.152, 1.776, -2.836], [-7.69, 4.44, -2.836], [-3.076, 7.103, -2.836], [-3.076, 1.776, -2.836], [-4.614, 4.44, -2.836], [-6.152, 0.0, -2.205], [-7.69, 2.664, -2.205], [-3.076, 0.0, -2.205], [-4.614, 2.664, -2.205], [-6.152, 5.327, -2.205], [0.0, 0.0, -2.205], [-1.538, 2.664, -2.205], [-3.076, 5.327, -2.205], [-6.152, 0.0, -0.312], [-7.69, 2.664, -0.312], [-3.076, 0.0, -0.312], [-4.614, 2.664, -0.312], [-6.152, 5.327, -0.312], [0.0, 0.0, -0.312], [-1.538, 2.664, -0.312], [-3.076, 5.327, -0.312], [-7.69, -0.888, 0.312], [-1.538, 4.44, 0.312], [-4.614, -0.888, 0.312], [-6.152, 1.776, 0.312], [-7.69, 4.44, 0.312], [-3.076, 7.103, 0.312], [-3.076, 1.776, 0.312], [-4.614, 4.44, 0.312], [-7.69, -0.888, 2.199], [-1.538, 4.44, 2.199], [-4.614, -0.888, 2.199], [-6.152, 1.776, 2.199], [-7.69, 4.44, 2.199], [-3.076, 7.103, 2.199], [-3.076, 1.776, 2.199], [-4.614, 4.44, 2.199], [-1.538, 0.888, 2.83], [-3.076, 3.552, 2.83], [-6.152, -1.776, 2.83], [-7.69, 0.888, 2.83], [-1.538, 6.215, 2.83], [-4.614, 6.215, 2.83], [-4.614, 0.888, 2.83], [-6.152, 3.552, 2.83], [-1.533, 0.892, 4.725], [-3.079, 3.551, 4.722], [-6.146, -1.772, 4.732], [-7.688, 0.885, 4.723], [-1.539, 6.221, 4.726], [-4.615, 6.222, 4.73], [-4.612, 0.886, 4.728], [-6.155, 3.548, 4.725], [-7.683, -0.888, 5.357], [-1.539, 4.44, 5.334], [-4.611, -0.884, 5.37], [-6.152, 1.769, 5.35], [-7.688, 4.444, 5.35], [-3.077, 7.113, 5.353], [-3.074, 1.773, 5.346], [-4.62, 4.442, 5.341], [-1.542, 4.441, 7.21], [-4.626, 4.441, 7.22], [-3.073, 1.77, 7.232], [-6.153, 1.764, 7.242], [-7.684, 4.446, 7.24], [-3.076, 7.12, 7.246], [-7.681, -0.891, 7.257], [-4.608, -0.879, 7.28], [-3.085, 5.329, 7.825], [-7.696, 2.666, 7.841], [-4.609, 2.664, 7.845], [-1.544, 2.668, 7.848], [-9.215, 5.322, 7.885], [-6.148, 5.329, 7.898], [-6.152, -0.005, 7.908], [-3.07, 0.014, 7.918], [-3.092, 5.317, 9.689], [-4.614, 2.667, 9.719], [-1.562, 2.682, 9.733], [-7.699, 2.662, 9.726], [-9.208, 5.307, 9.783], [-6.137, 5.321, 9.81], [-6.16, -0.019, 9.829], [-3.087, 0.01, 9.823], [-6.149, 1.818, 10.349], [-1.572, 4.462, 10.361], [-3.045, 7.028, 10.383], [-7.784, -0.903, 10.406], [-4.588, 4.42, 10.416], [-7.625, 4.393, 10.482], [-3.092, 1.875, 10.484], [-4.606, -0.921, 10.522], [-2.779, 0.104, 11.856], [-6.424, 0.069, 11.906], [-9.186, 5.232, 11.906], [-8.624, 2.974, 12.334], [-2.458, 3.743, 12.329], [-6.324, 2.533, 12.438], [-4.648, 4.326, 12.591], [-1.142, 1.697, 12.678], [-4.013, 1.929, 12.827], [-3.216, 6.245, 12.888], [-6.995, 4.79, 12.928], [-4.582, -0.948, 12.894], [-7.973, 1.014, 13.281], [-6.75, -1.268, 14.021], [-5.894, 0.957, 14.156], [-2.814, 0.138, 14.19], [-9.02, 4.5, 14.221], [-1.902, 4.85, 14.394], [-5.01, 5.701, 14.412], [-2.365, 2.538, 14.43], [-5.569, 3.352, 14.482], [-8.014, 0.436, 15.459], [-3.717, 4.108, 15.661], [-4.189, 1.742, 15.564], [-7.571, 2.774, 15.489], [-3.15, 6.487, 15.581], [-7.018, 5.093, 15.48], [-0.952, 0.817, 15.51], [-4.778, -0.605, 15.491], [-1.775, 4.788, 16.814], [-5.066, 5.773, 16.837], [-5.675, 3.444, 16.855], [-8.887, 4.448, 16.789], [-2.87, 0.127, 16.796], [-6.709, -1.221, 16.738], [-2.288, 2.452, 16.807], [-6.134, 1.119, 16.694], [-3.105, 6.466, 18.078], [-4.797, -0.54, 18.026], [-6.985, 5.115, 18.074], [-0.933, 0.801, 18.071], [-4.233, 1.79, 18.008], [-8.055, 0.455, 17.9], [-3.716, 4.118, 18.072], [-7.586, 2.785, 18.078], [-2.848, 0.138, 19.316], [-6.142, 1.121, 19.159], [-6.694, -1.219, 19.306], [-2.341, 2.464, 19.245], [-5.672, 3.437, 19.311], [-1.826, 4.833, 19.309], [-5.026, 5.78, 19.31], [-8.887, 4.488, 19.397]]}, "structure_relaxed_in_r2scan": {"lattice_angstrom": [[-1.538, 7.991, 0.0], [-7.689, -2.664, 0.0], [-3.361, -4.139, 34.527]], "species": ["Ni", "Ni", "Ni", "Ni", "Ni", "Ni", "Ni", "Ni", "Ni", "Ni", "Ni", "Ni", "Ni", "Ni", "Ni", "Ni", "Si", "Ni", "Ni", "Ni", "Ni", "Ni", "Ni", "Ni", "Ni", "Si", "Si", "Si", "Si", "Si", "Si", "Si", "Si", "C", "C", "C", "C", "C", "C", "C", "C", "Si", "Si", "Si", "Si", "Si", "Si", "Si", "Si", "C", "C", "C", "C", "C", "C", "C", "C", "Si", "Si", "Si", "Si", "Si", "Si", "Si", "Si", "C", "C", "C", "C", "C", "C", "C", "C", "Si", "Si", "Si", "Si", "Si", "Si", "Si", "Si", "C", "C", "C", "C", "C", "C", "C", "C", "Si", "Si", "Si", "Si", "Si", "Si", "Si", "Si", "C", "C", "C", "C", "C", "C", "C", "C", "Si", "Si", "Si", "Si", "Si", "Si", "Si", "Si", "C", "C", "C", "C", "C", "C", "C", "C", "Si", "Si", "Si", "Si", "Si", "Si", "Si", "Si", "C", "C", "C", "C", "C", "C", "C", "C", "Si", "Si", "Si", "Si", "Si", "Si", "Si", "Si", "C", "C", "C", "C", "C", "C", "C", "C", "Si", "Si", "Si", "Si", "Si", "Si", "Si", "Si", "Ni", "Ni", "Ni", "Ni", "Ni", "Ni", "Ni", "Ni", "Ni", "Ni", "Ni", "Ni", "Si", "Ni", "Ni", "Ni", "Ni", "Ni", "Ni", "Ni", "Ni", "Ni", "Ni", "Ni", "Ni", "Ni", "Ni", "Ni", "Ni", "Ni", "Ni", "Ni", "Ni", "Ni", "Ni", "Ni", "Ni", "Ni", "Ni", "Ni", "Ni", "Ni", "Ni", "Ni", "Ni", "Ni", "Ni", "Ni", "Ni", "Ni", "Ni", "Ni", "Ni"], "cartesian_positions_angstrom": [[-4.745, 4.62, -14.222], [-8.044, 5.586, -13.96], [-8.56, 3.249, -14.023], [-1.394, 3.575, -13.928], [-5.883, 0.023, -13.85], [-2.052, 1.23, -13.85], [-4.289, 6.946, -13.812], [-5.307, 2.325, -13.793], [-2.796, 5.247, -12.901], [-2.225, 7.515, -12.751], [-7.753, -0.788, -12.715], [-3.274, 2.912, -12.694], [-7.268, 1.667, -12.631], [-6.893, 3.994, -12.56], [-4.803, -1.626, -12.549], [-3.908, 0.627, -12.335], [-4.858, 4.634, -12.124], [-1.274, 3.202, -11.25], [-1.207, 6.017, -11.14], [-4.419, 6.618, -11.148], [-6.041, 0.148, -11.133], [-1.704, 0.85, -11.099], [-5.053, 2.59, -11.078], [-6.721, -2.258, -11.067], [-3.164, 4.449, -10.672], [-3.097, 2.145, -9.972], [-4.774, -1.254, -9.926], [-2.759, 7.05, -9.827], [-7.734, -0.733, -9.822], [-7.414, 4.268, -9.674], [-6.474, 1.763, -9.645], [-5.03, 4.492, -9.603], [-1.207, 4.536, -9.535], [-3.087, 1.822, -8.008], [-4.626, -0.91, -7.982], [-3.022, 7.096, -7.928], [-7.693, -0.859, -7.912], [-7.681, 4.415, -7.804], [-6.17, 1.772, -7.793], [-4.65, 4.439, -7.786], [-1.515, 4.456, -7.734], [-4.603, 0.882, -7.34], [-1.548, 0.905, -7.336], [-4.612, 6.237, -7.286], [-6.154, -1.775, -7.273], [-3.088, 3.556, -7.251], [-1.527, 6.235, -7.176], [-7.68, 0.874, -7.156], [-6.163, 3.54, -7.143], [-1.543, 0.895, -5.399], [-3.079, 3.548, -5.35], [-6.15, -1.769, -5.363], [-7.685, 0.877, -5.297], [-1.543, 6.225, -5.308], [-4.609, 6.228, -5.373], [-4.599, 0.882, -5.398], [-6.156, 3.544, -5.288], [-7.693, -0.898, -4.724], [-1.543, 4.437, -4.712], [-4.609, -0.881, -4.74], [-6.137, 1.762, -4.714], [-7.692, 4.448, -4.708], [-3.084, 7.118, -4.728], [-3.076, 1.772, -4.74], [-4.61, 4.445, -4.723], [-7.69, -0.888, -2.836], [-1.538, 4.44, -2.836], [-4.614, -0.888, -2.836], [-6.152, 1.776, -2.836], [-7.69, 4.44, -2.836], [-3.076, 7.103, -2.836], [-3.076, 1.776, -2.836], [-4.614, 4.44, -2.836], [-6.152, 0.0, -2.205], [-7.69, 2.664, -2.205], [-3.076, 0.0, -2.205], [-4.614, 2.664, -2.205], [-6.152, 5.327, -2.205], [0.0, 0.0, -2.205], [-1.538, 2.664, -2.205], [-3.076, 5.327, -2.205], [-6.152, 0.0, -0.312], [-7.69, 2.664, -0.312], [-3.076, 0.0, -0.312], [-4.614, 2.664, -0.312], [-6.152, 5.327, -0.312], [0.0, 0.0, -0.312], [-1.538, 2.664, -0.312], [-3.076, 5.327, -0.312], [-7.69, -0.888, 0.312], [-1.538, 4.44, 0.312], [-4.614, -0.888, 0.312], [-6.152, 1.776, 0.312], [-7.69, 4.44, 0.312], [-3.076, 7.103, 0.312], [-3.076, 1.776, 0.312], [-4.614, 4.44, 0.312], [-7.69, -0.888, 2.199], [-1.538, 4.44, 2.199], [-4.614, -0.888, 2.199], [-6.152, 1.776, 2.199], [-7.69, 4.44, 2.199], [-3.076, 7.103, 2.199], [-3.076, 1.776, 2.199], [-4.614, 4.44, 2.199], [-1.538, 0.888, 2.83], [-3.076, 3.552, 2.83], [-6.152, -1.776, 2.83], [-7.69, 0.888, 2.83], [-1.538, 6.215, 2.83], [-4.614, 6.215, 2.83], [-4.614, 0.888, 2.83], [-6.152, 3.552, 2.83], [-1.532, 0.893, 4.72], [-3.079, 3.551, 4.717], [-6.145, -1.771, 4.727], [-7.688, 0.885, 4.718], [-1.538, 6.222, 4.721], [-4.613, 6.22, 4.727], [-4.611, 0.885, 4.722], [-6.154, 3.548, 4.721], [-7.683, -0.888, 5.352], [-1.538, 4.441, 5.328], [-4.61, -0.884, 5.366], [-6.15, 1.768, 5.343], [-7.686, 4.446, 5.346], [-3.075, 7.114, 5.349], [-3.073, 1.773, 5.342], [-4.619, 4.441, 5.34], [-1.54, 4.442, 7.198], [-4.622, 4.442, 7.216], [-3.072, 1.773, 7.224], [-6.151, 1.764, 7.228], [-7.682, 4.449, 7.232], [-3.075, 7.121, 7.237], [-7.681, -0.888, 7.248], [-4.607, -0.879, 7.274], [-3.081, 5.332, 7.82], [-7.693, 2.667, 7.823], [-4.61, 2.664, 7.838], [-1.542, 2.672, 7.837], [-9.215, 5.324, 7.873], [-6.144, 5.33, 7.895], [-6.153, -0.002, 7.902], [-3.067, 0.016, 7.906], [-3.083, 5.32, 9.678], [-4.613, 2.667, 9.707], [-1.554, 2.686, 9.714], [-7.69, 2.656, 9.695], [-9.206, 5.308, 9.77], [-6.127, 5.321, 9.804], [-6.159, -0.016, 9.823], [-3.078, 0.012, 9.806], [-6.147, 1.817, 10.343], [-1.561, 4.468, 10.351], [-3.043, 7.031, 10.369], [-7.788, -0.903, 10.398], [-4.573, 4.419, 10.414], [-7.62, 4.381, 10.444], [-3.087, 1.882, 10.453], [-4.603, -0.917, 10.509], [-2.782, 0.13, 11.841], [-6.444, 0.074, 11.914], [-9.116, 5.227, 11.896], [-8.655, 2.958, 12.337], [-2.453, 3.663, 12.306], [-6.353, 2.534, 12.445], [-4.617, 4.323, 12.604], [-1.098, 1.62, 12.765], [-4.054, 1.895, 12.879], [-3.226, 6.279, 12.895], [-6.986, 4.774, 12.988], [-4.59, -0.928, 12.906], [-8.004, 0.99, 13.265], [-6.71, -1.275, 14.066], [-5.933, 0.98, 14.206], [-2.844, 0.136, 14.205], [-9.019, 4.499, 14.243], [-1.92, 4.852, 14.399], [-5.008, 5.703, 14.427], [-2.381, 2.534, 14.449], [-5.559, 3.354, 14.484], [-8.035, 0.44, 15.486], [-3.715, 4.105, 15.697], [-4.202, 1.75, 15.602], [-7.578, 2.781, 15.513], [-3.151, 6.482, 15.604], [-7.005, 5.092, 15.517], [-0.965, 0.804, 15.513], [-4.781, -0.596, 15.519], [-1.772, 4.785, 16.839], [-5.058, 5.776, 16.866], [-5.669, 3.447, 16.865], [-8.887, 4.453, 16.811], [-2.882, 0.119, 16.818], [-6.724, -1.213, 16.762], [-2.292, 2.449, 16.826], [-6.159, 1.12, 16.733], [-3.104, 6.456, 18.107], [-4.81, -0.538, 18.061], [-6.979, 5.121, 18.098], [-0.95, 0.792, 18.079], [-4.248, 1.791, 18.047], [-8.072, 0.452, 17.96], [-3.714, 4.116, 18.116], [-7.576, 2.794, 18.112], [-2.857, 0.135, 19.339], [-6.161, 1.116, 19.211], [-6.715, -1.227, 19.334], [-2.338, 2.457, 19.279], [-5.671, 3.442, 19.353], [-1.818, 4.829, 19.355], [-5.028, 5.787, 19.355], [-8.884, 4.48, 19.416]]}}], "notes_on_the_results": {"notes": ["in 1 of its 3 cells the two crystals have mixed, so the interface isn't abrupt: the barrier there is that of the mixed layer found, and not of the contact's own crystal and face, and the interface energy includes the heat of that reaction, as far as this thin cell and short search let it go", "the search could add or remove atoms at the chemical potentials given, as if from a reservoir, and the interface energy includes what that gained; had the two crystals been their only source, with pure elements left over, the same cells would give 1.36 J/m², or less if those elements reacted in turn", "the learned potential has no spin; in r²SCAN the moments were started parallel, and some may have turned over; no other start was tried, though another order may lie lower, and the real crystal may be antiferromagnetic or nonmagnetic"]}, "run_times": ["structure search with the learned potential PET-MAD, 4 runs (115 to 244 atoms): 733 to 1,581 s each on 16 vCPUs (AMD EPYC).", "r²SCAN relaxation in our DFT code, 3 runs (214 to 244 atoms): 563 to 728 s each on 16 vCPUs (AMD EPYC, Intel Xeon).", "r²SCAN single point in our DFT code (244 atoms): 3,904 s on 60 vCPUs (AMD EPYC).", "r²SCAN single point in our DFT code, 2 runs (214 atoms): 407 to 633 s each on 60 vCPUs (AMD EPYC, Intel Xeon).", "r²SCAN relaxation of the bulk contact, strained and unstrained, in our DFT code, 3 runs (1 atoms): 58 to 152 s each on 4 vCPUs (Intel Xeon)."]}